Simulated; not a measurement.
{"film": "TiSi", "face": "TiSi(210)", "precursor": "Ti(N(CH3)2)4", "co_reactants": ["SiH2Cl2"], "about": "A calculated cycle of thermal atomic layer deposition (ALD), in growth on one face of the film itself, so it says nothing of nucleation on another material. Its values are calculated, and use a measurement only where they say so. The precursor and the process may never have been tried, and volatility wasn't calculated. * marks an adsorbed species, (g) a gas and (s) a solid. Formulas show which atoms are joined, and no multiple bonds.", "caveat": "In rev-vdW-DF2's tests of this slab with Cl, CO and an adatom, a finer k-mesh than the energies' moved an energy of adsorption by up to 0.005 eV (0.3%), a wider cell (where the site was the same) by 0.006 eV (0.4%), and more held layers by 0.03 eV (1.6%), where the percentages are of those energies' mean size.", "series": ["Thermal ALD on TiSi(210) with SiH2Cl2, in which the metal's precursor changes", "Thermal ALD on TiSi(210) from Ti(N(CH3)2)4, in which the co-reactant changes", "Thermal ALD from Ti(N(CH3)2)4 and SiH2Cl2, in which the film or its face changes"], "conditions": "Ti(N(CH3)2)4 at 10 Pa for 2 s, then SiH2Cl2 at 100 Pa for 10 s, each followed by 5 s in vacuum.", "method": {"slab": "The slab was cut from the crystal at rev-vdW-DF2's lattice (a = 6.520, b = 3.632, c = 4.994 Å), and is 8.2 Å thick, with its lowest 56% of atoms held and Si outermost. In rev-vdW-DF2 it had the lowest surface energy of 38 endings of 9 low-index faces that aren't polar, each in its smallest cell, at chemical potentials midway between those of the film's equilibria with its two neighbouring solids.", "dft": "Plane-wave PAW DFT in our DFT code. Each adsorbed fragment and each step was calculated alone on a slab about 11 to 14 Å wide. Learned potentials proposed poses and paths, and rev-vdW-DF2 gave the structures and the adsorbates' harmonic vibrations. r²SCAN+rVV10, optB88-vdW and RPBE are single points on those. optB88-vdW is close kin to rev-vdW-DF2, so their agreement shows little. RPBE has no dispersion, and can leave a molecule unbound on those structures, which acts as a false barrier to its landing, so its kinetics means little for bulky precursors.", "network": "The steps were listed by rule: the loss of each ligand, the scissions of small fragments, chosen transfers of H and of ligands, and the ways to volatile products. A step outside that list may be faster. A metal complex or silane that any of our cycles doses is taken only in the pose in which it lands, even where a step makes it on the face. Some have a form that is lower by 0.2 to about 2 eV, so such a step can be far too slow. A larger ligand breaks down only by the one or two routes that a rough search with the learned potential PET-MAD found easiest, and takes H in one order. That choice matters: for one Ru precursor, adding other cycles' carbon fragments cut the growth 7 to 600 times, and the precursor's own deposition thousands of times.", "rates": "Harmonic transition-state theory, on the adsorbates' own modes less a saddle's lowest, with those under 50 cm⁻¹ raised to that, and ideal gases with their full entropy. There's no tunnelling, and equivalent paths count once. Diffusion and a molecule's landing in its adsorbed state are assumed to have no barrier. An atom joins or leaves a solid, with no barrier, as a bare adatom. On a flat face a lone one usually lies well above the solid, so the last ligand may leave more easily at a real step or island. A metal atom can also do so with one of the face's O, as at a kink, and in a further run with one halogen. Either can give etching, which may or may not be real. Where DFT's layers of a compound film's own elements, or of Al or Zn, gather into islands, atoms also pass straight between those and the solids, which can speed etching as well as growth, though a step's values are a lone adatom's. Other atoms first have to leave theirs.", "simulation": "Our own mean-field rate equations, with 15 sites a nm² and nothing fitted to measurements, ran from the clean face for up to 100 cycles. Residues can go on building up for thousands, so even a growth that isn't marked as still changing may later fall, or stop. By-products never return, one with a metal, Si or B but no C or H leaves no faster than its vapour pressure in that functional allows (where it isn't also a reactant, and the calculated solids and 100 Pa of O2 can make it up; RPBE's is often many powers of ten above the others', and can give false etching), and the face keeps its structure. In a cycle, residues stay on top and block the face, and a solid that their chemical potentials favour is only noted. The precursor was also run by itself, on the steps that all its cycles on this face share, and once more with its metal's carbides, nitrides, oxides and phosphides free to grow and one atomic layer of the film within reach. Any carbon of its own can also become graphite, with no barrier, in a third such run, and in no other. In those three its own O, and its N except on a nitride, are crowded as its other fragments are. No other solid has a surface of its own, so the model can miss the growth of an oxide that ends a real window. The cycles ended sooner only where they repeated exactly, or were very slow to integrate. Any others are marked as still changing if their deposit varied by over 5% plus 0.005 atoms a nm² in the last 30, unless they swing. A swing's mean can depend on the time steps. The metal and each calculated compound of the film's two elements can grow, with no barrier to nucleation or to mixing, though a bare metal atom reaches a compound only through its pure solid, and one atomic layer of the earlier film can react in each cycle, or in the whole of a reactant's run by itself. Many windows rest on that depth. Si or B that nothing takes up stays adsorbed, so its dose limits itself by assumption. Bare foreign adatoms that are under 1e-20 a site name no solid, unless the face also holds islands of them, or bare carbon chains.", "crowding": "A fragment's binding weakens as in DFT's layers of it, or of one with the same two or more atoms other than H, and steeply beyond the densest, which a small cell can make too sharp for a large ligand. Any other, and NH3, is raised by the layer's spreading pressure times its van der Waals footprint, and if it's volatile by at most its binding. Any attraction in DFT's layers is left out, unless single atoms gather into islands. A gas with a calculated vapour pressure counts as volatile above 1e-4 Pa, a sharp switch that can itself start or stop the growth. Only this cycle's own layers lend their curves, so another cycle on this face may crowd the same fragment differently. A molecule that may lie on top of the layer takes almost no room, so one that evaporates slowly can pile up past a layer. A metal complex's saddle is raised as its reactants are, and any other by the mean of its two sides. There are no hydrogen bonds between unlike species, so NH3 and H2O are hindered too much. In 5678 of our rev-vdW-DF2 calculations of a fragment or a saddle in a layer of another, made after this rule was chosen, the mean rise was 0.52 eV, and 0.80 eV by this rule, whose mean error was 0.50 eV (77% of the rises' mean size). 40% of those layers were of O, CO, Cl or F, and 75% on pure metals. A full layer can jam, since a step's products need their whole size in it, which can give a false lack of growth. Growth can be very sensitive to those sizes: making one residue 7% smaller cut one cycle's a hundredfold, and giving fragments that differ only in H their own sizes, in place of one, moved some onsets by over 200 K, in several functionals alike. The model also assumes that H crowds only H, that bare metal atoms crowd only each other, that a co-reactant's own O, N, halogen, Si, B, Al or Zn species crowd only each other (but for O beside a halide or oxide precursor), and that all the rest crowd each other. In DFT's layers those groups do crowd each other. The assumption stands in for a real layer's defects and for reactions on top of it, so the groups' amounts can add up to more than a real face holds. One further run has a single group. Where a layer was calculated in two cells, and its lone fragment binds more strongly in the wider one than in the narrower, that gain is left out, as is any smaller repulsion."}, "checks_against_measurements": ["This model missed our pass mark against published processes (70% of each outcome right, and temperatures within 50 K, better than guessing their median and 75% in order). So did an earlier version, whose cases guided its changes. It ran at its own doses, on flat faces, and is fitted to no case, but wasn't built blind to any. Growth counted, self-limited or not, at any temperature that the paper tried, unless one foreign solid stayed favoured. The figures are rev-vdW-DF2's. Its new cases are too few for a pass. Of 6 processes that grew the metal, it grew it in 3, but all of those are just old cases with one more dose. In 6 that grew an oxide or a nitride, it grew no metal, but nothing else either. For 7 precursors, its temperatures of decomposition were a mean 219 K from the published ones (42% of the absolute temperature; +162 K with its sign), or 120 K (23%; +40 K) if their carbon can become graphite, against 85 K for guessing their median. Many of the published ones are only upper bounds, and one is disputed. On the old cases, which are no test of the changes, it grew the metal in 19 of the 24 that did (RPBE in 4, and rev-vdW-DF2 in 2 if every adsorbate crowds every other), and wrongly in 3 of the 11 that didn't. It was off by 78 K (16%; +58 K) in 18 lowest reported temperatures of growth, against 47 K for guessing, and by 267 K (50%; +255 K) in 8 of decomposition, or 126 K (24%; +37 K) with graphite, against 86 K. Temperatures outside 50 to 650 °C count as those ends, and without graphite 9 of the 15 precursors didn't decompose below 650 °C. Most of the processes that grew the metal burn the ligands of Ru, Rh or Ir, and none confirms the model's growth from a chloride, or of a silicide or an aluminide.", "The model also missed our pass mark on published processes for Co, Cu, Ni, Pt, W and four nitrides, with no silicide or aluminide among them. They were listed beforehand, but the model was then changed after runs on closely related cycles, and a few weren't calculated. In rev-vdW-DF2 it grew the metal in 13 of 15 that did (7 if every adsorbate crowds every other, and 4 in RPBE), though two of those were only a Cu precursor's own decomposition. The count stayed at 13 until more of nitrogen's steps were added, which made it 14, but that came after these results had been seen, so the gain is no test. It grew the metal in just 2 of 12 more that had been set aside as poorer tests. It grew a conducting nitride in 2 of 10 that did, and only from 450 °C. Of 28 that gave an oxide, another nitride or nothing, it wrongly grew the conductor in 11 (4 with that crowding), and nothing in 14. With O₂ or O₃ as the only co-reactant, all 12 processes of Co, Cu, Ni and W really gave oxides, but it gave the metal in 7. It was off by a mean 122 K (23% of the absolute temperature; +89 K with its sign) in 11 lowest reported temperatures of growth, most of all on the nitrides, against 79 K for guessing their median. In 11 temperatures of decomposition, many only bounds and none on Cu or Ni, it was off by 264 K (51%; +264 K), or 135 K (26%; +84 K) with graphite, against 66 K. Those figures count as 650 °C the 2 that didn't grow below that, and the 7 that didn't decompose (1 with graphite).", "Against the tabulated enthalpies of 26 whole reactions of 12 precursors (halides, carbonyls and RuO₄), for each molecule of precursor, the mean absolute error was 1.57 eV (47% of the mean size) in rev-vdW-DF2, 1.59 (47%) in r²SCAN+rVV10, 1.94 (57%) in optB88-vdW and 1.76 (52%) in RPBE. Every one was too far uphill in every method, so the methods' spread doesn't show this error. VASP repeated three of them in all but RPBE, and was a further 0.05 to 0.36 eV uphill (2% to 13% of the error). In rev-vdW-DF2, 93 differences between them of over 0.3 eV (5.1 on average) were 15% off, and 95% had the right sign. So rev-vdW-DF2 missed our pass mark (0.5 eV and 15%). For 3 that burn two precursors' ligands, the mean absolute error was 5.53 eV (8.9% of the mean size) in rev-vdW-DF2, 4.46 (7.1%) in r²SCAN+rVV10, 5.67 (9.1%) in optB88-vdW and 4.88 (7.8%) in RPBE. So rev-vdW-DF2 missed our pass mark (the same).", "Against 15 barriers of small molecules on Ru, Rh, Ir and NiAl, derived from measurements (three are those of functionals that match molecular beams, one of them RPBE), the mean absolute error was 0.41 eV (46% of the mean size) in rev-vdW-DF2, 0.50 (55%) in r²SCAN+rVV10, 0.35 (39%) in optB88-vdW and 0.16 (18%) in RPBE. On average rev-vdW-DF2 put the 7 from the gas 0.56 eV (77%) too low, the 5 splittings on the surface 0.29 eV (31%) too low and the 3 recombinations 0.28 eV (22%) too high. In rev-vdW-DF2, 29 differences between them of over 0.2 eV (0.87 on average) were 58% off, and 86% had the right sign. So rev-vdW-DF2 missed our pass mark (0.2 eV and 25%, with differences under 50% off and 85% right in sign). RPBE met it. Trends between faces are barely tested. No measured case had a halogen, a precursor or a large ligand, or was on Mo or a silicide.", "Against 9 binding energies of H, O and small molecules on Ru, Rh and Ir, derived from measurements, the mean absolute error was 0.33 eV (29% of the mean size) in rev-vdW-DF2, 0.49 (43%) in r²SCAN+rVV10, 0.33 (29%) in optB88-vdW and 0.29 (25%) in RPBE. In rev-vdW-DF2, all of them were too strong. RPBE's error is mostly that of NH₃ and two alkanes, which it binds too weakly or not at all. In rev-vdW-DF2, 7 differences between them of over 0.2 eV (0.61 on average) were 25% off, and 100% had the right sign. So rev-vdW-DF2 missed our pass mark (0.2 eV and 25%, with differences under 50% off and 85% right in sign). Trends between faces are barely tested. No measured case had a halogen, a precursor or a large ligand, or was on Mo or a compound."], "this_network": {"fragments": 76, "steps": {"with a saddle": 114, "with an estimated top": 4, "dropped, since a fragment of theirs falls apart by itself": 1}, "layers": 18}, "how_steps_are_given": "Each functional's list is the reaction energy and the barrier (electronic, in eV), and log10 of the rate constant per second at 200, 300 and 400 °C. All are for the bare face, and count from reactants that lie apart, so crowding changes them. A rate is the constant times each reactant's coverage, and a landing's is for one site at its dose's pressure. The bonds and the prefactor are rev-vdW-DF2's, and the prefactor goes with the electronic barrier at 300 °C. The lists of fastest steps rank only scissions, chosen transfers and desorption, and not additions or most other reverse steps, which may be faster.", "cycle": {"simulation": "rev-vdW-DF2's at 350 °C", "outcome": "self-limited growth, off the film's composition, with solid C favoured", "its last cycle's balance for each Ti atom, to two figures, without traces but with side reactions, which an endless supply of gas can make huge": "Ti(N(CH3)2)4(g) + 490 SiH2Cl2(g) → TiSi2(s) + 4 SiHCl3(g) + 2.3 CH3NCH2(g) + 480 SiCl2(g) + 0.85 C2H2(g) + 1.7 HCN(g) + 490 H2(g)", "route": "One closed route along that cycle's net flows, for one unit of TiSi2. Others run beside it, so its net reaction needn't be the balance.", "net": {"reaction": "Ti(N(CH3)2)4(g) + 6 SiH2Cl2(g) → TiSi2(s) + 4 SiHCl3(g) + 4 CH3NCH2(g) + 6 H2(g)", "electronic energy, and free energy at 200, 300 and 400 °C with each gas at 1 bar, in eV": {"rev-vdW-DF2": [4.41, -0.47, -1.31, -2.17], "r²SCAN+rVV10": [5.08, 0.21, -0.64, -1.5], "optB88-vdW": [4.93, 0.05, -0.79, -1.65], "RPBE": [3.96, -0.91, -1.76, -2.62]}, "agreement": "The functionals agree on the sign at 300 °C, where they differ by up to 1.12 eV, or 100% of its mean size.", "by_other_methods": {"about": "Enthalpy at 298 K, partly from measurement. The gases and the solid's free atoms are in each method, in Gaussians, with rev-vdW-DF2's vibrations. The atoms condense by their elements' measured enthalpies of sublimation (CRC Handbook, 2000), and a compound forms from its elements in rev-vdW-DF2. It has no spin–orbit coupling, whose lowering of a heavy atom would put deposition further downhill. No rate or simulation uses it. Against the tabulated enthalpies of 12 reductions of gaseous halides and oxides by H₂, the mean absolute error was 0.46 eV (20% of the mean size) in ωB97M-V, 0.55 (23%) in ωB97M(2) and 0.35 (15%) in CCSD(T). So ωB97M-V missed our pass mark (0.5 eV and 15%). On the 26 reactions by which the slabs' methods were checked, the mean absolute error was 0.72 eV (21% of the mean size) in ωB97M-V, 0.85 (25%) in ωB97M(2) and 0.32 (9.4%) in CCSD(T). On the 3 that burn ligands, the mean absolute error was 1.68 eV (2.7% of the mean size) in ωB97M-V, 1.68 (2.7%) in ωB97M(2) and 0.32 (2.1%) in CCSD(T) (on the 1 that gave a value). No scored case had Rh or Ir.", "enthalpy_at_25_°C_eV": {"CCSD(T)": 3.56, "ωB97M-V": 3.18, "ωB97M(2)": 3.56}}}, "doses": [{"dose": "Ti(N(CH3)2)4", "sum": "Ti(N(CH3)2)4(g) + 2 Si* → TiSi2(s) + 4 CH3NCH2(g) + 2 H2(g)", "steps": [{"step": "Ti(N(CH3)2)4(g) → Ti(N(CH3)2)4*", "rev-vdW-DF2": [-1.87, 0.0, 3.7, 3.7, 3.7], "r²SCAN+rVV10": [-2.05, 0.0, 3.7, 3.7, 3.7], "optB88-vdW": [-2.05, 0.0, 3.7, 3.7, 3.7], "RPBE": [0.63, 0.63, -12.9, -11.5, -10.4]}, {"step": "Ti(N(CH3)2)4* → Ti(N(CH3)2)3* + N(CH3)2*", "rev-vdW-DF2": [-0.96, 0.0, 11.8, 11.8, 11.8], "r²SCAN+rVV10": [-0.93, 0.0, 11.7, 11.7, 11.7], "optB88-vdW": [-0.81, 0.0, 11.9, 11.9, 11.9], "RPBE": [-0.81, 0.0, 12.5, 12.4, 12.3], "bonds_at_the_saddle": "Ti–N 2.72 Å", "log10_prefactor": 11.8}, {"step": "Ti(N(CH3)2)3* → Ti(N(CH3)2)2* + N(CH3)2*", "rev-vdW-DF2": [0.4, 0.94, 4.4, 6.2, 7.4], "r²SCAN+rVV10": [0.5, 0.96, 4.3, 6.0, 7.3], "optB88-vdW": [0.51, 0.92, 4.6, 6.3, 7.5], "RPBE": [0.48, 0.66, 7.4, 8.6, 9.5], "bonds_at_the_saddle": "Ti–N 3.58 Å", "log10_prefactor": 14.5}, {"step": "Ti(N(CH3)2)2* → Ti(CH3NCH2)(N(CH3)2)* + H*", "rev-vdW-DF2": [0.11, 0.67, 7.0, 8.0, 8.8], "r²SCAN+rVV10": [0.1, 0.73, 6.3, 7.5, 8.3], "optB88-vdW": [0.11, 0.69, 6.7, 7.8, 8.6], "RPBE": [0.21, 0.76, 6.0, 7.2, 8.0], "bonds_at_the_saddle": "C–H 1.65 Å", "log10_prefactor": 13.9}, {"step": "Ti(CH3NCH2)(N(CH3)2)* → Ti(N(CH3)2)* + CH3NCH2*", "rev-vdW-DF2": [1.0, 1.34, -1.3, 1.2, 3.0], "r²SCAN+rVV10": [1.05, 1.42, -2.2, 0.4, 2.3], "optB88-vdW": [1.09, 1.32, -1.2, 1.3, 3.1], "RPBE": [1.13, 1.26, -0.5, 1.9, 3.5], "bonds_at_the_saddle": "Ti–N 3.58 Å", "log10_prefactor": 13.0}, {"step": "Ti(N(CH3)2)* → Ti(CH3NCH2)* + H*", "rev-vdW-DF2": [0.21, 0.72, 5.8, 6.9, 7.6], "r²SCAN+rVV10": [0.34, 0.87, 4.3, 5.6, 6.6], "optB88-vdW": [0.29, 0.84, 4.6, 5.8, 6.8], "RPBE": [0.39, 0.89, 4.0, 5.4, 6.4], "bonds_at_the_saddle": "C–H 1.53 Å", "log10_prefactor": 13.2}, {"step": "Ti(CH3NCH2)* → Ti* + CH3NCH2*", "rev-vdW-DF2": [0.77, 1.25, 0.2, 2.4, 4.0], "r²SCAN+rVV10": [0.71, 1.2, 0.6, 2.8, 4.4], "optB88-vdW": [0.83, 1.24, 0.2, 2.5, 4.1], "RPBE": [0.93, 1.32, -0.6, 1.8, 3.5], "bonds_at_the_saddle": "Ti–N 3.20 Å", "log10_prefactor": 13.4}, {"step": "N(CH3)2* → CH3NCH2* + H*", "times": "2", "rev-vdW-DF2": [0.1, 0.96, 4.1, 5.6, 6.7], "r²SCAN+rVV10": [0.16, 1.05, 3.1, 4.8, 6.0], "optB88-vdW": [0.2, 1.04, 3.2, 4.9, 6.1], "RPBE": [0.38, 1.08, 2.8, 4.5, 5.8], "bonds_at_the_saddle": "C–H 1.74 Å", "log10_prefactor": 14.1}, {"step": "CH3NCH2* → CH3NCH2(g)", "times": "4", "rev-vdW-DF2": [1.72, 1.72, 0.3, 3.3, 5.5], "r²SCAN+rVV10": [1.78, 1.78, -0.3, 2.9, 5.1], "optB88-vdW": [1.66, 1.66, 1.0, 3.9, 6.0], "RPBE": [0.65, 0.65, 11.7, 12.8, 13.1], "log10_prefactor": 18.5}, {"step": "2 H* → H2*", "times": "2", "rev-vdW-DF2": [0.11, 0.74, 6.3, 7.6, 8.5], "r²SCAN+rVV10": [0.14, 0.79, 5.8, 7.2, 8.2], "optB88-vdW": [0.07, 0.74, 6.3, 7.6, 8.6], "RPBE": [-0.01, 0.69, 6.8, 8.0, 8.9], "bonds_at_the_saddle": "H–H 1.36 Å", "log10_prefactor": 14.1}, {"step": "H2* → H2(g)", "times": "2", "rev-vdW-DF2": [0.38, 0.38, 11.3, 11.9, 12.2], "r²SCAN+rVV10": [0.42, 0.42, 10.9, 11.5, 12.0], "optB88-vdW": [0.36, 0.36, 11.6, 12.1, 12.4], "RPBE": [0.17, 0.17, 13.0, 13.1, 13.1], "log10_prefactor": 15.2}, {"step": "Ti* → Ti(s)", "reaction_energy_eV": {"rev-vdW-DF2": -1.12, "r²SCAN+rVV10": -0.99, "optB88-vdW": -1.12, "RPBE": -1.08}}, {"step": "1/2 Ti(s) + Si* → 1/2 TiSi2(s)", "times": "2", "reaction_energy_eV": {"rev-vdW-DF2": -1.04, "r²SCAN+rVV10": -1.15, "optB88-vdW": -0.98, "RPBE": -1.05}}]}, {"dose": "SiH2Cl2", "sum": "6 SiH2Cl2(g) → 4 SiHCl3(g) + 4 H2(g) + 2 Si*", "steps": [{"step": "SiH2Cl2(g) → SiH2Cl2*", "times": "6", "rev-vdW-DF2": [-1.51, 0.0, 4.9, 4.9, 4.8], "r²SCAN+rVV10": [-1.48, 0.0, 4.9, 4.9, 4.8], "optB88-vdW": [-1.44, 0.0, 4.9, 4.9, 4.8], "RPBE": [-0.38, 0.0, 4.5, 3.9, 3.6]}, {"step": "SiH2Cl2* → SiHCl2* + H*", "times": "6", "rev-vdW-DF2": [-0.18, 0.01, 13.0, 13.1, 13.1], "r²SCAN+rVV10": [-0.15, 0.03, 13.0, 13.0, 13.0], "optB88-vdW": [-0.2, 0.02, 13.0, 13.0, 13.0], "RPBE": [-0.14, 0.02, 13.0, 13.0, 13.0], "bonds_at_the_saddle": "Si–H 1.85 Å", "log10_prefactor": 13.2}, {"step": "SiHCl2* → SiHCl* + Cl*", "times": "2", "rev-vdW-DF2": [-0.05, 0.15, 11.5, 11.7, 11.9], "r²SCAN+rVV10": [-0.05, 0.2, 10.9, 11.2, 11.5], "optB88-vdW": [-0.08, 0.13, 11.6, 11.8, 12.0], "RPBE": [-0.14, 0.16, 11.3, 11.6, 11.8], "bonds_at_the_saddle": "Cl–Si 2.80 Å", "log10_prefactor": 13.0}, {"step": "SiHCl2* → SiCl2* + H*", "times": "4", "rev-vdW-DF2": [0.12, 0.51, 8.5, 9.4, 10.0], "r²SCAN+rVV10": [0.2, 0.47, 8.9, 9.7, 10.3], "optB88-vdW": [0.19, 0.58, 7.7, 8.7, 9.4], "RPBE": [0.23, 0.36, 10.0, 10.6, 11.0], "bonds_at_the_saddle": "Si–H 2.01 Å", "log10_prefactor": 13.8}, {"step": "SiHCl* → SiH* + Cl*", "times": "2", "rev-vdW-DF2": [0.0, 0.05, 12.2, 12.3, 12.3], "r²SCAN+rVV10": [0.05, 0.15, 11.2, 11.4, 11.6], "optB88-vdW": [-0.03, 0.08, 12.0, 12.1, 12.2], "RPBE": [0.02, 0.18, 10.8, 11.2, 11.4], "bonds_at_the_saddle": "Si–Cl 2.88 Å", "log10_prefactor": 12.7}, {"step": "SiCl2* + Cl* → SiCl3*", "times": "4", "rev-vdW-DF2": [0.13, 0.25, 9.8, 10.2, 10.6], "r²SCAN+rVV10": [0.04, 0.21, 10.2, 10.6, 10.9], "optB88-vdW": [0.14, 0.24, 9.8, 10.3, 10.6], "RPBE": [0.04, 0.15, 10.8, 11.1, 11.3], "bonds_at_the_saddle": "Si–Cl 2.85 Å", "log10_prefactor": 12.4}, {"step": "SiH* → Si* + H*", "times": "2", "rev-vdW-DF2": [-0.08, 0.28, 10.8, 11.2, 11.5], "r²SCAN+rVV10": [-0.12, 0.32, 10.4, 10.9, 11.3], "optB88-vdW": [-0.01, 0.36, 9.9, 10.5, 10.9], "RPBE": [-0.06, 0.32, 10.3, 10.8, 11.2], "bonds_at_the_saddle": "Si–H 2.03 Å", "log10_prefactor": 13.7}, {"step": "SiCl3* + H* → SiHCl3*", "times": "4", "rev-vdW-DF2": [0.38, 0.4, 8.6, 9.3, 9.8], "r²SCAN+rVV10": [0.33, 0.36, 9.0, 9.7, 10.2], "optB88-vdW": [0.41, 0.43, 8.3, 9.1, 9.6], "RPBE": [0.35, 0.38, 8.8, 9.5, 10.0], "bonds_at_the_saddle": "Si–H 1.83 Å", "log10_prefactor": 12.8}, {"step": "SiHCl3* → SiHCl3(g)", "times": "4", "rev-vdW-DF2": [1.45, 1.45, 1.7, 4.3, 6.1], "r²SCAN+rVV10": [1.39, 1.39, 2.4, 4.8, 6.5], "optB88-vdW": [1.4, 1.4, 2.3, 4.8, 6.5], "RPBE": [0.21, 0.21, 13.0, 13.1, 13.1], "log10_prefactor": 17.1}, {"step": "2 H* → H2*", "times": "4", "values": "as above"}, {"step": "H2* → H2(g)", "times": "4", "values": "as above"}]}]}, "competing_reactions": {"fastest_steps_of_each_reactant_and_ligand": {"Ti(N(CH3)2)4*": [{"step": "Ti(N(CH3)2)4* → Ti(N(CH3)2)3* + N(CH3)2*", "values": "as above"}, {"step": "Ti(N(CH3)2)4* → Ti(CH3NCH2)(N(CH3)2)3* + H*", "rev-vdW-DF2": [-0.03, 0.67, 7.0, 8.0, 8.7], "r²SCAN+rVV10": [0.04, 0.75, 6.2, 7.3, 8.1], "optB88-vdW": [0.19, 0.75, 6.1, 7.3, 8.1], "RPBE": [0.69, 0.77, 5.2, 6.3, 7.0], "bonds_at_the_saddle": "C–H 1.72 Å", "log10_prefactor": 13.9}, {"step": "Ti(N(CH3)2)4* + H* → Ti(N(CH3)2)3* + HN(CH3)2*", "rev-vdW-DF2": [-1.27, 0.65, 6.4, 7.6, 8.5], "r²SCAN+rVV10": [-1.31, 0.75, 5.4, 6.8, 7.8], "optB88-vdW": [-1.16, 0.73, 5.5, 6.9, 7.9], "RPBE": [-1.39, 0.51, 7.9, 8.9, 9.6], "bonds_at_the_saddle": "Ti–N 3.82 Å, N–H 1.49 Å", "log10_prefactor": 13.4}, {"step": "Ti(N(CH3)2)4* → Ti(N(CH3)2)4(g)", "rev-vdW-DF2": [1.87, 1.87, 3.0, 6.3, 8.5], "r²SCAN+rVV10": [2.05, 2.05, 1.1, 4.7, 7.2], "optB88-vdW": [2.05, 2.05, 1.1, 4.7, 7.1], "RPBE": [-0.63, 0.0, 13.0, 13.1, 13.1], "log10_prefactor": 22.7}], "SiH2Cl2*": [{"step": "SiH2Cl2* → SiHCl2* + H*", "values": "as above"}, {"step": "SiH2Cl2* → SiH2Cl* + Cl*", "rev-vdW-DF2": [-0.32, 0.14, 11.3, 11.5, 11.7], "r²SCAN+rVV10": [-0.29, 0.11, 11.5, 11.7, 11.8], "optB88-vdW": [-0.39, 0.16, 11.1, 11.4, 11.5], "RPBE": [-0.41, 0.04, 12.3, 12.4, 12.4], "bonds_at_the_saddle": "Si–Cl 2.73 Å", "log10_prefactor": 12.7}, {"step": "SiH2Cl2* → SiH2Cl2(g)", "rev-vdW-DF2": [1.51, 1.51, 1.3, 4.0, 5.9], "r²SCAN+rVV10": [1.48, 1.48, 1.7, 4.3, 6.1], "optB88-vdW": [1.44, 1.44, 2.0, 4.6, 6.4], "RPBE": [0.38, 0.38, 13.0, 13.1, 13.1], "log10_prefactor": 17.3}], "N(CH3)2*": [{"step": "N(CH3)2* → CH3NCH2* + H*", "values": "as above"}]}, "the_precursor_alone": {"about": "One dose and purge of the precursor on the clean face at 400 °C, in rev-vdW-DF2's simulation.", "gases_given_off_less_taken_up_per_nm2": {"H2(g)": 15, "HCN(g)": 3.8, "CH3NCH2(g)": 2.8, "Ti(N(CH3)2)4(g)": -2.1, "HN(CH3)2(g)": 0.33, "C2H2(g)": 0.026}, "left_on_each_nm2": {"C2*": 3.4, "N*": 1.5}, "one_of_its_routes": "4 TiSi(s) + Ti(N(CH3)2)4(g) → Ti5Si4(s) + 4 CH3NCH2(g) + 2 H2(g)", "steps": [{"step": "Ti(N(CH3)2)4(g) → Ti(N(CH3)2)4*", "values": "as above"}, {"step": "Ti(N(CH3)2)4* → Ti(N(CH3)2)3* + N(CH3)2*", "values": "as above"}, {"step": "Ti(N(CH3)2)3* → Ti(N(CH3)2)2* + N(CH3)2*", "values": "as above"}, {"step": "Ti(N(CH3)2)2* → Ti(CH3NCH2)(N(CH3)2)* + H*", "values": "as above"}, {"step": "Ti(CH3NCH2)(N(CH3)2)* → Ti(N(CH3)2)* + CH3NCH2*", "values": "as above"}, {"step": "Ti(N(CH3)2)* → Ti(CH3NCH2)* + H*", "values": "as above"}, {"step": "Ti(CH3NCH2)* → Ti* + CH3NCH2*", "values": "as above"}, {"step": "N(CH3)2* → CH3NCH2* + H*", "times": "2", "values": "as above"}, {"step": "CH3NCH2* → CH3NCH2(g)", "times": "4", "values": "as above"}, {"step": "2 H* → H2*", "times": "2", "values": "as above"}, {"step": "H2* → H2(g)", "times": "2", "values": "as above"}, {"step": "Ti* → Ti(s)", "values": "as above"}, {"step": "5 TiSi(s) → Ti5Si4(s) + Si*", "times": "4/5", "reaction_energy_eV": {"rev-vdW-DF2": 0.77, "r²SCAN+rVV10": 0.93, "optB88-vdW": 0.72, "RPBE": 0.78}}, {"step": "1/2 Ti(s) + Si* → 1/2 TiSi2(s)", "times": "2", "values": "as above"}, {"step": "5/6 TiSi2(s) → 1/6 Ti5Si4(s) + Si*", "times": "6/5", "reaction_energy_eV": {"rev-vdW-DF2": 0.4, "r²SCAN+rVV10": 0.43, "optB88-vdW": 0.32, "RPBE": 0.41}}]}, "by_thermodynamics": {"about": "Each reactant's most favourable overall reaction by itself or with the film, whatever its rate, among the calculated solids and this network's gases, by rev-vdW-DF2's free energy at 300 °C.", "Ti(N(CH3)2)4": {"reaction": "22 TiSi(s) + Ti(N(CH3)2)4(g) → 11 TiSi2(s) + 8 TiC(s) + 4 TiN(s) + 12 H2(g)", "electronic energy, and free energy at 200, 300 and 400 °C with each gas at 1 bar, in eV": {"rev-vdW-DF2": [-8.99, -17.62, -18.85, -20.09], "r²SCAN+rVV10": [-8.14, -16.77, -17.99, -19.24], "optB88-vdW": [-8.76, -17.4, -18.62, -19.86], "RPBE": [-3.68, -12.32, -13.54, -14.78]}, "agreement": "The functionals agree on the sign at 300 °C, where they differ by up to 5.31 eV, or 31% of its mean size."}, "SiH2Cl2": {"reaction": "2 TiSi(s) + SiH2Cl2(g) → 3/2 TiSi2(s) + 1/2 TiCl4(g) + H2(g)", "electronic energy, and free energy at 200, 300 and 400 °C with each gas at 1 bar, in eV": {"rev-vdW-DF2": [-0.42, -0.69, -0.74, -0.79], "r²SCAN+rVV10": [-0.25, -0.52, -0.57, -0.62], "optB88-vdW": [-0.25, -0.52, -0.57, -0.62], "RPBE": [-0.28, -0.55, -0.6, -0.65]}, "agreement": "The functionals agree on the sign at 300 °C, where they differ by up to 0.17 eV, or 27% of its mean size."}}, "decomposition_in_the_gas": {"method": "Single points in Gaussian bases in our DFT code, on PBE0-D3(BJ) structures, for the single steps that a search with the learned potential OrbMol-v2 found likeliest. Saddles have transition-state theory's rates, and bonds that break without one a ceiling, from rejoining at every collision. The rates are for 10 Pa of the vapour in 100 Pa of N2, and are forward ones alone, so less is lost where the products rejoin. Surfaces, chains and routes of several steps aren't counted, and can be far faster. Against 5 measured rates of silanes' and aluminium alkyls' eliminations at high pressure, the rates were off by a mean factor of 18.1 in ωB97M-V, 19.8 in PBE0-D3(BJ) and 86.0 in r²SCAN-D4. As free-energy barriers, in ωB97M-V, 8 differences between them of over 0.2 eV (0.68 on average) were 29% off, and 100% had the right sign. So ωB97M-V missed our pass mark (tenfold, with differences under 50% off and 85% right in sign). No transition metal's rate was checked, nor the slowing at low pressure. These rates aren't in the simulation.", "Ti(N(CH3)2)4": {"fastest_at_400_°C": "Ti(N(CH3)2)4 → Ti(CH3NCH2)(N(CH3)2)2 + HN(CH3)2", "log10 of the calculated channels' forward rate per second at 200, 300 and 400 °C": {"ωB97M-V": [-4.0, -1.0, 1.2], "PBE0-D3(BJ)": [-3.4, 0.4, 2.3], "r²SCAN-D4": [-4.3, -0.2, 2.1], "ωB97M(2)": [-3.9, -0.7, 1.4], "CCSD(T)": [-4.5, -0.7, 1.4]}}, "SiH2Cl2": {"fastest_at_400_°C": "SiH2Cl2 → SiHCl + HCl", "log10 of the calculated channels' forward rate per second at 200, 300 and 400 °C": {"ωB97M-V": [-18.9, -13.3, -9.4], "PBE0-D3(BJ)": [-17.4, -12.1, -8.4], "r²SCAN-D4": [-18.2, -12.7, -8.9], "ωB97M(2)": [-19.7, -14.0, -10.0], "CCSD(T)": [-19.3, -13.6, -9.7]}}}}, "simulated_growth": {"about": "Simulated every 25 °C. Growth is the metal's atoms a nm² in the last cycle, and counts from 0.15. It's unlimited, as in chemical vapour deposition, if it's over 30 or if a dose of the precursor by itself still deposits over a quarter as much after 200 to 1,900 s of it, on the shared steps, which lack any traps or routes that this cycle's add. That deposit may then still be changing, by tenfold or more. What one reactant deposits otherwise is named at about that share, and etching is a net loss of the metal. Such rates assume an endless supply of gas. Self-limited growth needn't be saturated, since the cycle may clear the residues that stop a reactant by itself. A window is where growth is self-limited, the metal's share of the deposit is within 9 at.% of the film's, the precursor doesn't go on depositing with its residues, and no foreign solid is named. One is named only if it's favoured at the end of every dose (in unlimited growth, of the precursor's), among the elements and the incomplete set of compounds, nearly all binary, that were calculated. The face also has to hold over one atom a nm² of each of its foreign elements, even if only in whole ligands, so a solid may be favoured within a window too. Of several, the one that gains most for each of its atoms is named, though another may be more stable. Where the cycles swing, and no solid passes that test in all of them, one that passes it in over half of them is named. All four functionals put every checked deposition from a halide, a carbonyl or RuO4 too far uphill, by about half of its enthalpy's mean size, so a lack of growth, or etching, may be false even where they agree.", "doubt": "Any metal from the precursor by itself grows at this compound face's rates, though it would soon cover the face, so such growth may be false. The precursor's carbon has no sink in the model's main runs, so any that stays shuts the face, and limits the growth by assumption. A lack of deposition by the precursor alone, or a window's upper end, is therefore no sign that it's stable. In the other limit, if its carbon can also become graphite with no barrier, which may be too easy, the precursor alone first goes on depositing at 200 °C in rev-vdW-DF2. Only bare C atoms and chains become graphite, so any other fragments can jam the face, and delay that by over 100 K. Growth counts as self-limited at 650 °C in r²SCAN+rVV10; 250 to 350 °C in optB88-vdW, though it's unlimited at a lower temperature. Only thresholds tell the two apart, so it may still rise in step with the dose.", "rev-vdW-DF2": {"outcomes": {"50 to 225 °C": "no growth of TiSi, with solid SiC favoured", "250 °C": "no growth of TiSi, with solid C favoured", "275 to 300 °C": "self-limited growth, off the film's composition, with solid C favoured; the precursor by itself deposits more if its residues can form TiC", "325 to 400 °C": "self-limited growth, off the film's composition, with solid C favoured", "425 to 650 °C": "self-limited growth, off the film's composition, with solid C favoured; the precursor by itself deposits more if its residues can form TiC"}, "°C": [100, 150, 200, 250, 300, 350, 400], "Ti in a cycle": [0, 0, 0.049, 0.069, 0.38, 0.9, 0.56], "Si in a cycle": [0, 0, 0.097, 0.14, 0.77, 1.8, 1.1], "Ti from the precursor alone, with no sink for its carbon": [0, 0, 0.007, 0.0095, 0, 0.0059, 0.014], "the same if its residues can form solids": [0, 0, 0.013, 0.022, 0.35, 0.08, 0.15], "Ti from the precursor alone, if its residues can form solids, and its carbon graphite, with no barrier": [0, 0, 0.2, 2.7, 17, 150, 150], "still_changing_in_the_last_cycle": "200 °C", "earlier_cycles_that_did_grow_where_the_last_doesn't,_if_ten_or_more": {"200 °C": 18}, "C left in broken ligands by its first dose": [2.9, 4.4, 4.5, 5.8, 7.8, 7.8, 6.7], "at_250_°C_where_the_cycles_give_no_growth": {"left_on_each_nm2": {"Si*": 14, "C2*": 3.0, "N*": 1.4, "C2H2*": 0.37}, "most_limiting_step": "SiH2Cl2* → SiHCl2* + H*, in the dose and purge of SiH2Cl2. Its barrier on the bare face is 0.01 eV. Made ten times faster both ways, it raises the growth a few cycles later from 0.069 to 0.5, the most of 35 tried that pile up no residue. Over the last 20 of 200 more cycles the mean growth is 0.48 with that haste, and 0.069 without."}}, "r²SCAN+rVV10": {"outcomes": {"50 to 250 °C": "no growth of TiSi, with solid SiC favoured", "275 °C": "no growth of TiSi, with solid C favoured", "300 °C": "self-limited growth, off the film's composition, with solid C favoured", "325 to 425 °C": "self-limited growth, off the film's composition, with solid C favoured; the precursor by itself deposits more if its residues can form TiC", "450 to 500 °C": "self-limited growth, off the film's composition, with solid SiC favoured; the precursor by itself deposits more if its residues can form TiC", "525 to 625 °C": "unlimited growth, off the film's composition, with solid C favoured; the precursor by itself deposits more if its residues can form TiC", "650 °C": "self-limited growth, off the film's composition, with solid C favoured; the precursor by itself deposits more if its residues can form TiC"}, "°C": [100, 150, 200, 250, 300, 350, 400], "Ti in a cycle": [0, 0, 0.035, 0.062, 0.28, 0.61, 0.6], "Si in a cycle": [0, 0, 0.069, 0.12, 0.57, 1.2, 1.2], "Ti from the precursor alone, with no sink for its carbon": [0, 0, 0.02, 0.0084, 0.015, 0.042, 0.06], "the same if its residues can form solids": [0, 0, 0.02, 0.013, 0.048, 1.5, 3.6], "Ti from the precursor alone, if its residues can form solids, and its carbon graphite, with no barrier": [0, 0, 0.02, 0.84, 4.7, 35, 230], "still_changing_in_the_last_cycle": "225 and 425 °C", "earlier_cycles_that_did_grow_where_the_last_doesn't,_if_ten_or_more": {"225 °C": 19, "250 °C": 10, "275 °C": 10}, "C left in broken ligands by its first dose": [0.51, 3.3, 4.5, 5.0, 6.1, 7.7, 7.5], "at_275_°C_where_the_cycles_give_no_growth": {"left_on_each_nm2": {"Si*": 14, "C2*": 2.5, "N*": 1.8, "C2H2*": 0.69}, "most_limiting_step": "C2H2* → C2H2(g), in the dose and purge of SiH2Cl2. Its barrier on the bare face is 2.73 eV. Made ten times faster both ways, it raises the growth a few cycles later from 0.11 to 0.3, the most of 29 tried that pile up no residue. Over the last 20 of 200 more cycles the mean growth is 0.36 with that haste, and 0.11 without."}}, "optB88-vdW": {"outcomes": {"50 to 100 °C": "no growth of TiSi, with solid SiC favoured", "125 to 150 °C": "no growth of TiSi, with solid C favoured", "175 to 200 °C": "no growth of TiSi, with solid SiC favoured", "225 °C": "unlimited growth, off the film's composition, with solid C favoured", "250 °C": "self-limited growth, off the film's composition, with solid SiC favoured", "300 to 350 °C": "self-limited growth, off the film's composition, with solid Si3N4 favoured; the precursor by itself deposits more if its residues can form TiC", "375 °C": "unlimited growth, off the film's composition, with solid TiN favoured; the precursor by itself deposits more if its residues can form TiC", "400 °C": "unlimited growth, off the film's composition, with solid C favoured; the precursor by itself deposits more if its residues can form TiC", "425 to 650 °C": "unlimited growth, off the film's composition, with solid C favoured; a dose converts or removes nearly all of the main solid within reach, so the amounts may depend on that assumed depth; the precursor by itself deposits more if its residues can form TiC"}, "°C": [100, 150, 200, 250, 300, 350, 400], "Ti in a cycle": [0, 0, 0.089, 0.42, 2.6, 1.0, 2.2], "Si in a cycle": [0, 0, 0.18, 0.83, 5.3, 2.1, 4.5], "Ti from the precursor alone, with no sink for its carbon": [0, 0, 0.039, 0.082, 0.092, 0.16, 1.2], "the same if its residues can form solids": [0, 0, 0.043, 0.071, 8.4, 55, 38], "Ti from the precursor alone, if its residues can form solids, and its carbon graphite, with no barrier": [0, 0, 0.075, 2.4, 15, 120, 770], "still_changing_in_the_last_cycle": "250 to 400 °C", "C left in broken ligands by its first dose": [1.7, 4.6, 4.5, 5.5, 6.2, 7.5, 7.4], "at_200_°C_where_the_cycles_give_no_growth": {"left_on_each_nm2": {"Si*": 14, "Ti(CH3NCH2)(N(CH3)2)*": 1.4, "N*": 1.1, "C2H2*": 0.61}, "most_limiting_step": "Ti(CH3NCH2)* → Ti* + CH3NCH2*, in the dose and purge of Ti(N(CH3)2)4. Its barrier on the bare face is 1.24 eV. Made ten times faster both ways, it raises the growth a few cycles later from 0.089 to 0.17, the most of 37 tried that pile up no residue. Over the last 20 of 200 more cycles the mean growth is 0.14 with that haste, and 0.085 without. It makes a bare adatom, which real growth may not need."}}, "RPBE": {"outcomes": {"50 to 650 °C": "no growth of TiSi"}, "°C": [100, 150, 200, 250, 300, 350, 400], "Ti in a cycle": [0, 0, 0, 0, 0, 0, 0], "Si in a cycle": [0, 0, 0, 0, 0, 0, 0], "Ti from the precursor alone, with no sink for its carbon": [0, 0, 0, 0, 0, 0, 0], "Ti from the precursor alone, if its residues can form solids, and its carbon graphite, with no barrier": [0, 0, 0, 0, 0, 0, 0], "C left in broken ligands by its first dose": [0, 0, 0, 0, 0, 0, 0], "at_400_°C_where_the_cycles_give_no_growth": {"left_on_each_nm2": {"Si*": 14}}}, "rev-vdW-DF2, if every adsorbate crowds every other": {"50 to 125 °C": "no growth of TiSi, with solid SiC favoured", "150 to 175 °C": "no growth of TiSi, with solid Si3N4 favoured", "200 °C": "no growth of TiSi", "225 °C": "no growth of TiSi; the precursor by itself deposits more if its residues can form TiC", "250 to 275 °C": "no growth of TiSi, with solid Si3N4 favoured", "300 to 350 °C": "unlimited growth, off the film's composition, with solid TiN favoured; the precursor by itself deposits more if its residues can form TiC", "375 °C": "no growth of TiSi, with solid Si3N4 favoured; the precursor by itself deposits more if its residues can form TiC", "400 to 425 °C": "no growth of TiSi; the precursor by itself deposits more if its residues can form TiC", "450 to 550 °C": "unlimited growth, off the film's composition; the precursor by itself deposits more if its residues can form TiC", "575 to 600 °C": "unlimited growth, off the film's composition", "625 to 650 °C": "no growth of TiSi"}, "rev-vdW-DF2, if a metal atom can join or leave the film with one halogen, as at a kink": {"50 to 225 °C": "no growth of TiSi, with solid SiC favoured", "250 °C": "no growth of TiSi, with solid C favoured", "275 to 300 °C": "self-limited growth, off the film's composition, with solid C favoured; the precursor by itself deposits more if its residues can form TiC", "325 to 400 °C": "self-limited growth, off the film's composition, with solid C favoured", "425 to 650 °C": "self-limited growth, off the film's composition, with solid C favoured; the precursor by itself deposits more if its residues can form TiC"}}, "one_simulated_cycle": {"about": "Cycle 100 of rev-vdW-DF2's simulation at 350 °C, on each nm². Only the largest amounts are given.", "doses": [{"dose": "Ti(N(CH3)2)4", "gases_given_off_less_taken_up": {"H2(g)": 4.9, "CH3NCH2(g)": 2.0, "HCN(g)": 1.5, "Ti(N(CH3)2)4(g)": -0.9, "C2H2(g)": 0.017, "HN(CH3)2(g)": 0.0077}, "left_after_its_purge": {"Si*": 13, "C2*": 3.8, "N*": 1.2}, "change_in_solids": {"TiSi2(s)": 0.41, "TiSi(s)": 0.38, "Ti5Si4(s)": 0.022}}, {"dose": "SiH2Cl2", "gases_given_off_less_taken_up": {"SiH2Cl2(g)": -440, "H2(g)": 440, "SiCl2(g)": 440, "SiHCl3(g)": 3.6, "C2H2(g)": 0.75, "HCN(g)": 0.049, "SiH3Cl(g)": 0.029}, "left_after_its_purge": {"Si*": 14, "C2*": 3.0, "N*": 1.1}, "change_in_solids": {"TiSi2(s)": 0.49, "TiSi(s)": -0.38, "Ti5Si4(s)": -0.022}}]}, "simulated_window_up_to_400_°C": {"rev-vdW-DF2": "none", "r²SCAN+rVV10": "none", "optB88-vdW": "none", "RPBE": "none", "agreement": "No functional has one.", "rev-vdW-DF2, if every adsorbate crowds every other": "none", "rev-vdW-DF2, if a metal atom can join or leave the film with one halogen, as at a kink": "none", "self-limited growth, without the window's other conditions": {"rev-vdW-DF2": "275 to 400 °C", "r²SCAN+rVV10": "300 to 400 °C", "optB88-vdW": "250 to 350 °C", "RPBE": "none"}}}